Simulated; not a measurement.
{"formula": "Rb4U3PuSe8", "space_group": "R-3m", "property": "plasma frequency and Fermi velocity", "method": {"name": "r²SCAN+rVV10", "program": "The DFT code and BoltzTraP2 26.3.1", "known_error": "In our tests on 28 metals, its plasma frequencies missed the measured ones by 13% in the median and were mostly too high, most of all in the magnets Fe and FeSn, at 1.7 and 2.6 times the measured."}, "notes": ["BoltzTraP2 interpolated the bands from 848 irreducible k-points. The sums over the Fermi surface are at 300 K, without spin–orbit coupling, averaged over magnetic domains. The plasma frequency is Drude's, unscreened. All electrons are taken to have one mean free path λ, which isn't calculated. Correlations that make electrons heavier are left out.", "In reality an actinide's 5f bands are much changed by spin–orbit coupling and by correlation, which are left out, so these figures are only a rough guide wherever those bands reach the Fermi level.", "These are the figures of the magnetic order that is given, and can change much with that order.", "The remaining notes are on the crystal's structure and ground state.", "A partly filled 5f shell has several states in r²SCAN, and a calculation can end in one that is up to 0.1 eV per atom above the lowest, with another gap and another ranking of the magnetic orders.", "The ground state's moments on uranium and plutonium are the spins alone, without the orbital moments that spin–orbit coupling brings. The real moments on uranium and plutonium, and their order, may be quite different, or they may vanish.", "r²SCAN puts the filled 5f levels of uranium and plutonium too high and the empty ones too low, which can close a gap, and then makes its magnetic order unreliable.", "r²SCAN+rVV10 can give a metal moments that are too large, or that the real one lacks, and can choose the wrong order."], "caution": "Some of these results are doubtful; see the notes after them.", "values": {"plasma_frequency_eV": 0.42, "rms_fermi_velocity_1e5_m_per_s": 1.26, "resistivity_times_mean_free_path_1e-16_ohm_m2": 424, "lowest_plasma_frequency_eV": 0.05, "highest_plasma_frequency_eV": 0.52, "resistivity_times_mean_free_path_along_best_axis_1e-16_ohm_m2": 284, "resistivity_times_mean_free_path_along_worst_axis_1e-16_ohm_m2": null, "spin_polarisation_of_current_percent": 100}, "structure": {"cell": {"a": 8.634, "c": 23.721}, "sites": [["Rb", "3a", 0, 0, 0], ["Rb", "9e", 0.5, 0, 0], ["U", "9d", 0.5, 0, 0.5], ["Pu", "3b", 0, 0, 0.5], ["Se", "6c", 0, 0, 0.2342], ["Se", "18h", 0.1659, 0.8341, 0.0994]], "relaxed_in": "r²SCAN+rVV10", "starting_structure": "a calculated one from the Alexandria database"}, "ground_state": {"method": "r²SCAN+rVV10", "program": "dft", "energy_above_hull_meV_per_atom": 0, "magnetic_order": "ferromagnetic", "kind_of_order_is_decided_in_this_method": false}, "notes_on_the_results": {"notes": ["The plasma frequency is 0.52 eV in the ab plane and 0.05 along c, with a root mean square of 0.42.", "The resistivity times λ is 284 × 10⁻¹⁶ Ω m² in the ab plane and 24000 along c, with a harmonic mean of 424. A product of over 999 isn't given as a value, since it is only rough, and the k-mesh's noise can make it far too low.", "The mean plasma frequency is 0.42 eV for the majority spin and 0.00 eV for the minority spin, which add in squares. In these sums the two spins have 0.14 and 0.00 states per eV and atom. With one relaxation time, the current's spin polarisation is 100%, in favour of the majority spin.", "A plasma frequency under 0.2 eV may be mostly the k-mesh's noise.", "In this method it has few carriers, whose number rests on a slight overlap of the bands, so these figures are only rough.", "The remaining notes are on the crystal's structure and ground state.", "The ground state's bands, in r²SCAN+rVV10, touch or overlap only slightly, and that functional can close a real gap.", "Spin–orbit coupling takes the ground state's density of states at the Fermi level from 0.19 to 0.36 per eV per atom."]}, "run_times": {"this_property": ["r²SCAN+rVV10 single point with band energies, with its SCF unconverged, 26 runs (16 atoms, 420 k-points, spin-polarised): from 14 min to 56 min (both of those: bands at 424 k-points) on 16 vCPUs (Intel Xeon), summing to 12 h.", "r²SCAN+rVV10 single point with band energies, 13 runs (16 atoms, 420 k-points, spin-polarised): from 35 min to 83 min (both of those: bands at 320 k-points) on 32 vCPUs (Intel Xeon), summing to 13 h.", "BoltzTraP2, band interpolation and Boltzmann transport, 4 runs (16 atoms, 13 bands): from 3 s (44 irreducible k-points) to 5 s (848 irreducible k-points) on 4 vCPUs, summing to 14 s.", "Together these used 595 vCPU-hours."]}}